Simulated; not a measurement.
{"formula": "Mg3Rh2CuIn3", "space_group": "P-62m", "property": "electric field gradients and quadrupole couplings", "method": {"name": "r²SCAN", "program": "dft", "known_error": "In our tests on 74 crystals, 83 quadrupole couplings of various elements lay typically 10% from the measured ones, and within 25% four times in five, though small ones can be far off."}, "notes": ["The gradients are for atoms at rest. Vzz is the tensor's principal value of largest size. A coupling is the size of eQVzz/h, for the isotope's tabulated quadrupole moment Q (Stone, IAEA, INDC(NDS)-0833, 2021).", "Spin–orbit coupling is left out, which can move the gradients at and beside In. In our tests it moved some heavy elements' by next to nothing, and Bi's in Bi₂Se₃ by over half."], "caution": "Some of these results are doubtful; see the notes after them.", "structure": {"cell": {"a": 7.623, "c": 3.18}, "sites": [["Mg", "3f", 0.3872, 0, 0], ["Rh", "2d", "1/3", "2/3", 0.5], ["Cu", "1a", 0, 0, 0], ["In", "3g", 0.714, 0, 0.5]], "relaxed_in": "r²SCAN", "starting_structure": "a calculated one from the Alexandria database"}, "values": {"sites": {"Mg": {"Vzz_1e21_V_per_m2": 1.15, "asymmetry": 0.85, "isotope": "25Mg", "quadrupole_coupling_size_MHz": 5.51, "highest_NQR_line_MHz": 1.49}, "Rh": {"Vzz_1e21_V_per_m2": 0.95, "asymmetry": 0.0}, "Cu": {"Vzz_1e21_V_per_m2": 2.1, "asymmetry": 0.0, "Vzz_axis": "along c", "isotope": "63Cu", "quadrupole_coupling_size_MHz": 11.1, "highest_NQR_line_MHz": 5.57}, "In": {"Vzz_1e21_V_per_m2": 12.0, "asymmetry": 0.06, "isotope": "115In", "quadrupole_coupling_size_MHz": 224, "highest_NQR_line_MHz": 37.3}}}, "ground_state": {"method": "r²SCAN", "program": "dft", "energy_above_hull_meV_per_atom": 77, "magnetic_order": "none"}, "notes_on_the_results": {"notes": ["At Cu, a coarser mesh of k-points changes the gradient by 9%.", "By Löwdin's projections, Cu's d orbitals hold 9.77 electrons, and dxy + dx²−y² − (dxz + dyz)/2 − dz² is +0.01, with z along the axis of Vzz. These counts move charge from anions to cations, so they compare only between sites with like neighbours, and to about 0.03 electron. A positive imbalance makes Vzz more positive, but uneven p orbitals, which aren't counted, often outweigh it.", "At Mg, Rh and In, a coarser mesh of k-points may change the gradient by up to a quarter, or by 0.04 × 10²¹ V/m² where it is small.", "Where the asymmetry is near 1, Vzz's sign and axis say little."]}, "run_times": {"this_property": ["r²SCAN single point with electric field gradients (9 atoms, 3,146 k-points): 27 s on 16 vCPUs (AMD EPYC).", "r²SCAN single point with electric field gradients (9 atoms, 1,620 k-points): 45 s on 4 vCPUs (AMD EPYC).", "r²SCAN single point (9 atoms, 784 k-points): 39 s on 4 vCPUs (AMD EPYC).", "Together these used 13 vCPU-minutes."]}}